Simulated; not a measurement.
{"formula": "Hf6Zr3O", "space_group": "Cmc2_1", "property": "orbital make-up of the electronic states", "method": {"name": "r²SCAN, with Löwdin's projections of the states", "program": "our DFT code", "known_error": "In our tests on 61 crystals, our DFT code and VASP agreed within 0.05 eV on a centre and 1 point on a share nine times in ten, but another choice of orbitals often changes a share by 10 to 60% of itself, and typically moves a centre by 0.1 eV, or by 0.3 for an early metal's d and 0.7 for a metal's p."}, "notes": ["Our DFT code projects the states on free atoms' orbitals, made orthogonal by Löwdin's method, and our own script averages over energy, so counts and shares are approximate.", "A shell's centre is the mean energy of the middle 80% of its filled states, over all its element's atoms, and its marks are the means around their 10% and 90% points. Its count includes its share of the bonds, so a formally empty shell has one too.", "What a shell has below the lowest energy that is counted, as in the 2s bands of N, O and F, is left out, so its count can be short.", "Energies are from the Fermi level, and states are counted down to −12 eV. A shell may have gaps between its marks, so its centre is a mean and needn't be a level. Weight in a distant band can pull a mark far out, and the centre too.", "Densities of states are of both spins, and are converged to about 5%, except beside narrow peaks and in dips. Those at the Fermi level are averaged over about 0.1 eV, so beside a steep edge they take in its tail.", "The rest of the states lies in shells that aren't named, such as most elements' outer s, or in no orbital, as between the atoms. Most metals' empty p shells aren't projected on, so their neighbours' counts and shares take in part of that weight.", "These states are calculated without spin–orbit coupling, which would split Hf 5d."], "values": {"filled_shells": {"Hf 5d": {"electrons_per_atom": 2.9, "centre_eV": -1.66, "lower_mark_eV": -3.8, "upper_mark_eV": -0.5}, "Zr 4d": {"electrons_per_atom": 3.0, "centre_eV": -1.67, "lower_mark_eV": -3.7, "upper_mark_eV": -0.5}, "O 2p": {"electrons_per_atom": 4.8, "centre_eV": -7.4, "lower_mark_eV": -7.6, "upper_mark_eV": -5.2}}, "states_at_the_fermi_level_per_eV_per_atom": 0.51, "mean_states_per_eV_per_atom_in_ranges_from_the_fermi_level": {"−1.5 to 0 eV": 0.97, "−0.3 to 0 eV": 0.59, "0 to 0.3 eV": 0.65, "0 to 1.5 eV": 1.14}, "shares_at_the_fermi_level_percent": {"Hf 5d": 56, "Zr 4d": 31, "the rest": 13}, "states_at_the_fermi_level_per_eV_per_atom_of_its_element": {"Hf 5d": 0.47, "Zr 4d": 0.52, "O 2p": 0.019}}, "structure": {"cell": {"a": 9.692, "b": 16.711, "c": 5.11}, "sites": [["Hf", "4a", 0, 0.0562, 0], ["Hf", "4a", 0, 0.2773, 0.4951], ["Hf", "8b", 0.1659, 0.4443, 0.4997], ["Hf", "8b", 0.1668, 0.2217, 0.0023], ["Zr", "4a", 0, 0.3904, 1.0002], ["Zr", "8b", 0.1658, 0.1103, 0.4947], ["O", "4a", 0, 0.1679, 0.7535]], "relaxed_in": "r²SCAN", "starting_structure": "a calculated one from the Alexandria database"}, "ground_state": {"method": "r²SCAN", "program": "our DFT code", "energy_above_hull_meV_per_atom": 21, "magnetic_order": "none"}, "notes_on_the_results": {"notes": ["Within 1.5 eV of the Fermi level the density of states, per eV and atom and averaged over about 0.1 eV, is highest (1.46) at +1.35 eV. Within 1.5 eV of the Fermi level it is lowest (0.51) at the Fermi level."]}, "run_times": {"this_property": ["Our DFT code, r²SCAN single point with density of states (20 atoms, 175 k-points, 832-point k-mesh for the density of states): 3.9 min on 16 vCPUs (AMD EPYC)."]}}